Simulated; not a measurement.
{"formula": "Ba2AgGa", "space_group": "P2_1/m", "property": "optical response and colour of a metal", "method": {"name": "r²SCAN", "program": "dft", "known_error": "In our tests on 21 metals, its reflectance near 633 nm missed the measured one by 4 percentage points in the median, but by 19 to 28 in copper, TiN and AuAl₂, and in an earlier test by 38 in VN."}, "notes": ["The spectrum is that of independent particles, without local fields or spin–orbit coupling. The free electrons' damping isn't calculated, but taken as 0.1 eV. The transitions between bands are smeared by 0.1 eV, and their lifetimes, which would smooth peaks and dips, are left out.", "A reflectance is a flat surface's at normal incidence, and the colour is that of its mirror reflection in daylight. They and ε are means over polarisations. The film is free-standing and has that mean ε, and the sunlight is AM1.5G. The sphere is far smaller than the wavelength, and a value for a range is a mean over photon energy. The dip is the lowest clear local minimum from 390 to 750 nm, and its place is only rough.", "r²SCAN puts the filled d bands of Ag too high, so any transitions from them begin too low, in a true metal by some tenths of an eV.", "The lowest plasmon is taken as the first energy at which ε₁ rises through zero with an ε₂ under 2, or under 5 if that zero is sharp. The strongest peak of energy loss can lie far higher. Over 8 eV ε₁ often grazes zero, so the plasmon can be many eV wide, and another zero could have counted. Its energy hasn't been tested against measurement."], "values": {"unscreened_plasma_energy_of_free_electrons_eV": 1.38, "least_unscreened_plasma_energy_over_polarisations_eV": 0.87, "polarisation_of_plasmon_and_onset": "in the direction in which the crystal conducts best", "lowest_plasmon_eV": 8.01, "interband_onset_eV": null, "reflectance_percent": {"450 nm": 40, "550 nm": 49, "633 nm": 56, "650 nm": 56}, "permittivity_at_633_nm": {"ε1": -3.7, "ε2": 14}, "dip_in_reflectance": {"wavelength_nm": 420, "reflectance_percent": 36}, "interband_ε2": {"0.5 eV": 52, "0.75 eV": 43, "1 eV": 22, "1.25 eV": 21, "1.5 eV": 19, "2 eV": 13, "3 eV": 7.1, "5 eV": 3.2}, "plasmonic_quality_−ε1/ε2_at_633_nm": 0.27, "colour_CIELAB": {"L*": 76, "a*": 2, "b*": 10, "C*": 10}, "sunlight_absorbed_by_an_opaque_piece_percent": 47, "daylight_through_a_10_nm_film_percent": 38, "width_of_hyperbolic_range_eV": 0.0, "absorption_of_a_small_sphere_in_water_um2_per_um3": {"400 to 700 nm": 28, "700 to 1350 nm": 6.9}, "mean_interband_ε2_from_800_to_2500_nm": 30}, "structure": {"cell": {"a": 6.268, "b": 4.898, "c": 9.516, "beta": 102.62}, "sites": [["Ba", "2e", 0.2127, 0.25, 0.4219], ["Ba", "2e", 0.7239, 0.25, 0.9341], ["Ag", "2e", 0.6728, 0.25, 0.2757], ["Ga", "2e", 0.18, 0.25, 0.771]], "relaxed_in": "r²SCAN", "starting_structure": "a calculated one from the Alexandria database"}, "ground_state": {"method": "r²SCAN", "program": "dft", "energy_above_hull_meV_per_atom": 37, "magnetic_order": "none"}, "notes_on_the_results": {"notes": ["The free electrons' plasma energy is 1.38 eV (1.9 along b, 1.1 at 51° from c and 0.9 at 38° from a). The plasmon is given for light polarised in the direction in which the crystal conducts best. That polarisation's ε₁ first rises through zero at 0.15 eV, but with an ε₂ of 202 that is too damped to count as a plasmon. The lowest zero that is sharp, or has little loss, is the plasmon at 8.01 eV.", "For light polarised in the direction in which the crystal conducts best, the ε₂ of the transitions between bands is already over 1 at 0.3 eV, the lowest energy that is looked at, so no onset is given. A clear window, in which it stays under 1 just above the plasmon, is looked for only where the plasmon lies under 5 eV.", "At 633 nm, depending on the polarisation, the reflectance runs from 53 to 58%, a contrast of 5 points.", "The absorption of a small sphere of it in water has no strong, clear peak between 0.5 and 5 eV, but rises to 112 μm² per μm³ by 5 eV. The sphere's plasmon needs ε₁ near −3.5 and a small ε₂.", "From 0.59 eV to 1.91 eV, ε₁ is negative for one polarisation and positive for another, and that is the widest of several such stretches. But to count as hyperbolic it has to be larger in size than ε₂ in both, and no such range is 0.05 eV wide. Within that stretch it comes nearest at 0.98 eV, where ε is −13 + 25i along b and 10 + 20i at 4° from a."]}, "run_times": {"this_property": ["r²SCAN single point with independent-particle optics (8 atoms, 240 k-points, 120-point k-mesh for the optics, 149 bands, k·p interpolation between the k-points): 81 s on 4 vCPUs (AMD EPYC)."]}}